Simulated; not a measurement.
{"formula": "Tl2HgNpBr8", "space_group": "P2/m", "property": "refractive index and optical absorption", "method": {"name": "r²SCAN+rVV10 by independent particles, moved to HSE06's gap, without excitons, local fields, phonons or spin–orbit coupling", "program": "dft", "known_error": "We have no test on magnets, and in our tests on 54 other crystals with direct gaps over 1.2 eV, it missed the refractive index measured below the gap by 3% on average."}, "notes": ["Spin–orbit coupling, which is left out, splits a partly filled f shell, and may change the gap and this spectrum markedly.", "The onsets share the error of HSE06's gap. We have no test on such magnets, and in our tests on four magnetic dioxides of actinides HSE06 missed the measured gap by 0.3 eV on average.", "Coordinates of k are in the reciprocal axes of the conventional cell.", "The remaining notes are on the crystal's structure and ground state.", "A partly filled 5f shell has several states in r²SCAN, and a calculation can end in one that is up to 0.1 eV per atom above the lowest, with another gap and another ranking of the magnetic orders.", "The ground state's moments on neptunium are the spins alone, without the orbital moments that spin–orbit coupling brings. The real moments on neptunium, and their order, may be quite different, or they may vanish.", "r²SCAN puts the filled 5f levels of neptunium too high and the empty ones too low, so the real gap may be much wider than r²SCAN's, as it was by 1.5 to 2 eV in our tests of three dioxides.", "r²SCAN+rVV10 can choose the wrong magnetic order, or give one to a crystal that really has none."], "caution": "The crystal's structure or ground state is in some doubt; see the notes after the results.", "structure": {"cell": {"a": 6.827, "b": 9.047, "c": 7.128, "beta": 93.69}, "sites": [["Tl", "2i", 0, 0.2427, 0], ["Hg", "1g", 0.5, 0, 0.5], ["Np", "1h", 0.5, 0.5, 0.5], ["Br", "2m", 0.3164, 0, 0.1901], ["Br", "2n", 0.2849, 0.5, 0.1558], ["Br", "4o", 0.2579, 0.2827, 0.6309]], "relaxed_in": "r²SCAN+rVV10", "starting_structure": "a calculated one from the Alexandria database"}, "values": {"refractive_index_at_long_wavelengths": 1.99, "electronic_permittivity": 3.97, "refractive_index_at_589_nm": 2.08, "refractive_index_at_589_nm_by_polarisation": {"at 37° from a": 2.02, "along b": 2.05, "at 41° from c": 2.18}, "birefringence_at_long_wavelengths": 0.123, "birefringence_at_589_nm": 0.152, "abbe_number": null, "onset_of_direct_absorption_at_1_per_μm_eV": 2.66, "onset_above_band_gap_eV": 0.34, "onset_of_direct_absorption_at_10_per_μm_eV": 3.96, "direct_absorption_at_589_nm_per_μm": 0, "efficiency_of_an_ideal_solar_cell_0.5_μm_thick_by_direct_absorption_percent": 8.8}, "ground_state": {"method": "r²SCAN+rVV10", "program": "dft", "energy_above_hull_meV_per_atom": 74, "magnetic_order": "ferromagnetic", "kind_of_order_is_decided_in_this_method": false}, "notes_on_the_results": {"notes": ["Every transition is moved up by 1.20 eV, which makes the least direct gap 2.41 eV, as in HSE06. The band gap in HSE06 is 2.32 eV, and without phonons nothing is absorbed between the two.", "The transition across r²SCAN+rVV10's least direct gap, at the zone-boundary point k = (0, 0.5, 0.5), is forbidden or nearly so: its Kane energy 2|p|²/m is under 0.01 eV. The first transition at that point whose mean Kane energy is 1 eV or more lies 2.43 eV higher.", "The polarisations' onsets lie close together: their spread, from where one reaches 1 per μm to where all do, is 0.08 eV.", "Up to 9 eV, the mean ε₂, smoothed by 0.1 eV, has a peak of 6.7 at 6.8 eV.", "The mean index rises by 0.1187 from 656 to 486 nm, for an Abbe number of 9.1, which doesn't count, since the crystal absorbs at or near those wavelengths.", "Sunlight (AM1.5G) offers 8.6 mA/cm² above the band gap of 2.32 eV, of which a film 500 nm thick on a mirror, with no reflection at its front, absorbs 4.8 by direct transitions. With only the radiative loss of a perfect absorber with that gap, a film's efficiency would be 8.8%.", "In a magnet one shift for all transitions is crude, and those within an ion's own shell, which colour many such crystals, are missing. With Tl and Np, spin–orbit coupling could lower the edge by anything from almost nothing to about 1.2 eV, and no value from this spectrum is corrected for that. If p, d or f levels of Tl, Hg and Np form a band edge, spin–orbit coupling mixes them, which can brighten a weak or forbidden transition, though not one that parity forbids. r²SCAN+rVV10 misplaces the f levels of Np, so the transitions from or to them are unreliable.", "The remaining notes are on the crystal's structure and ground state.", "The magnetic order is undecided, since the lowest states are too close to rank with confidence.", "An earlier run with moments ended about 14 meV per atom below the ground state that is given, in a state of the electrons that the final runs didn't find again. So the crystal's energy is probably too high by about that, and the differences between its magnetic orders are in doubt."]}, "run_times": {"this_property": ["HSE06 single point with band energies, 2 runs (12 atoms, 20 k-points, bands at 7 k-points, spin-polarised): 6.7 to 6.9 min each on 16 vCPUs (Intel Xeon).", "PBEsol+U single point, 2 runs (12 atoms, 8 k-points, spin-polarised): 26 to 50 s each on 4 vCPUs (Intel Xeon).", "PBEsol+U search for the lowest filling of the orbitals (12 atoms, 8 k-points, spin-polarised, light settings): 3.0 min on 4 vCPUs (Intel Xeon).", "r²SCAN+rVV10 single point with independent-particle optics, 2 runs (12 atoms, 112 k-points, spin-polarised): 90 s (1 k-point for the optics, 33 empty bands) and 13 min (87 empty bands, k·p interpolation between the k-points) on 16 vCPUs (Intel Xeon).", "Together these used 7.8 vCPU-hours."]}}